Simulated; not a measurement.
{"series": "added F (4 for each (1×1) cell), on bare (110) faces of the class: compound semiconductor", "what_changes": "the material, and with it the slab's cell and thickness", "about": "These values are gathered from the members' own records, and the series may have further members that aren't given here. A pair of members is compared in the methods that have both. The methods disagree on it if two put it in opposite orders, each by more than any stated margin, and it's otherwise too close to tell if one is within that margin. Signs are counted likewise. A percentage is null where the mean size is within the margin. Agreement between methods doesn't show that they're right.", "quantities": [{"quantity": "the mean energy of 1/2 F₂(g) → F(surface), in eV", "methods_and_checks": ["r²SCAN+rVV10, on the lowest structures that a search on learned potentials and DFT's relaxations found. A mean or a change counts from the starting surface. RPBE, rev-vdW-DF2 and HSE06 are single points on the r²SCAN+rVV10 structures and lattice, and of those only rev-vdW-DF2 has dispersion. The cell keeps the untreated lattice, so a modified layer can be strained. Energies have no zero-point, thermal or spin–orbit terms, and none is a barrier. Against measurements, r²SCAN+rVV10 overbound atoms on metals by a mean 12% of their bonds (28% for halogens), where RPBE erred by 5%, and its shifts of levels were off by 38%. Both missed our marks. No binding energy was checked on a semiconductor."], "members": [{"member": "bare GaAs(110), at 17.7 per nm²", "note": "Back bonds broken in the cell: 19. Added atoms that lie beneath a neighbour: 11. Atoms other than H, N, O, S and halogens that lie over 1.2 Å from the starting places that they best match: 4 As (up to 4.4 Å; 1 lifted by over 1.5 Å, and at most 3.3) and 3 Ga (up to 6.3 Å; 3 lifted by over 1.5 Å, and at most 4.3). New bonds among the surface's own atoms: 7 As–As.", "r²SCAN+rVV10": -3.44, "RPBE": -2.97, "rev-vdW-DF2": -3.22, "HSE06": -3.26}, {"member": "bare InP(110), at 16.3 per nm²", "note": "Back bonds broken in the cell: 10. Added atoms that lie beneath a neighbour: 10. Atoms other than H, N, O, S and halogens that lie over 1.2 Å from the starting places that they best match: 4 P (up to 3.3 Å; 2 lifted by over 1.5 Å, and at most 2.0). New bonds among the surface's own atoms: 1 P–P.", "r²SCAN+rVV10": -3.55, "RPBE": -3.01, "rev-vdW-DF2": -3.29, "HSE06": -3.36}], "agreement": {"margin": 0.03, "all methods": {"on_each_member's_sign": {"agree": 2, "disagree": 0}, "on_each_pair's_order": {"agree": 1, "disagree": 0}}, "RPBE against r²SCAN+rVV10": {"on_each_member's_sign": {"agree": 2, "disagree": 0}, "on_each_pair's_order": {"agree": 1, "disagree": 0}, "mean_difference": 0.505, "mean_absolute_difference_as_percent_of_the_mean_size": 14.4, "mean_absolute_difference_in_changes_between_members_as_percent_of_their_mean_size": 63.6}, "rev-vdW-DF2 against r²SCAN+rVV10": {"on_each_member's_sign": {"agree": 2, "disagree": 0}, "on_each_pair's_order": {"agree": 1, "disagree": 0}, "mean_difference": 0.24, "mean_absolute_difference_as_percent_of_the_mean_size": 6.9, "mean_absolute_difference_in_changes_between_members_as_percent_of_their_mean_size": 36.4}, "HSE06 against r²SCAN+rVV10": {"on_each_member's_sign": {"agree": 2, "disagree": 0}, "on_each_pair's_order": {"agree": 1, "disagree": 0}, "mean_difference": 0.185, "mean_absolute_difference_as_percent_of_the_mean_size": 5.3, "mean_absolute_difference_in_changes_between_members_as_percent_of_their_mean_size": 9.1}}}, {"quantity": "the rise of the vacuum level over the slab's inside, in eV", "methods_and_checks": ["r²SCAN+rVV10, on the lowest structures that a search on learned potentials and DFT's relaxations found. A mean or a change counts from the starting surface. RPBE, rev-vdW-DF2 and HSE06 are single points on the r²SCAN+rVV10 structures and lattice, and of those only rev-vdW-DF2 has dispersion. The cell keeps the untreated lattice, so a modified layer can be strained. Energies have no zero-point, thermal or spin–orbit terms, and none is a barrier. Against measurements, r²SCAN+rVV10 overbound atoms on metals by a mean 12% of their bonds (28% for halogens), where RPBE erred by 5%, and its shifts of levels were off by 38%. Both missed our marks. No binding energy was checked on a semiconductor. A rebuilt layer's shift of levels depends on the structure that its search ended in, which all the methods share. In 76 such layers a second search moved it by a mean 22% (0.24 eV) in r²SCAN+rVV10, and by up to 2 eV, with a change of sign. It moved 78 plain overlayers' shifts by a mean 4%, and seven of those by 0.05 to 0.5 eV."], "members": [{"member": "bare GaAs(110), at 17.7 per nm²", "r²SCAN+rVV10": 1.37, "RPBE": 1.37, "rev-vdW-DF2": 1.42, "HSE06": 1.47}, {"member": "bare InP(110), at 16.3 per nm²", "r²SCAN+rVV10": 0.77, "RPBE": 0.79, "rev-vdW-DF2": 0.84, "HSE06": 0.84}], "agreement": {"margin": 0.03, "all methods": {"on_each_member's_sign": {"agree": 2, "disagree": 0}, "on_each_pair's_order": {"agree": 1, "disagree": 0}}, "RPBE against r²SCAN+rVV10": {"on_each_member's_sign": {"agree": 2, "disagree": 0}, "on_each_pair's_order": {"agree": 1, "disagree": 0}, "mean_difference": 0.01, "mean_absolute_difference_as_percent_of_the_mean_size": 0.9, "mean_absolute_difference_in_changes_between_members_as_percent_of_their_mean_size": 3.3}, "rev-vdW-DF2 against r²SCAN+rVV10": {"on_each_member's_sign": {"agree": 2, "disagree": 0}, "on_each_pair's_order": {"agree": 1, "disagree": 0}, "mean_difference": 0.06, "mean_absolute_difference_as_percent_of_the_mean_size": 5.6, "mean_absolute_difference_in_changes_between_members_as_percent_of_their_mean_size": 3.3}, "HSE06 against r²SCAN+rVV10": {"on_each_member's_sign": {"agree": 2, "disagree": 0}, "on_each_pair's_order": {"agree": 1, "disagree": 0}, "mean_difference": 0.085, "mean_absolute_difference_as_percent_of_the_mean_size": 7.9, "mean_absolute_difference_in_changes_between_members_as_percent_of_their_mean_size": 5.0}}}]}